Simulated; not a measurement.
{"formula": "EuRe2O8", "space_group": "P-3m1", "property": "effective masses", "method": {"name": "r²SCAN+rVV10 without spin–orbit coupling or phonons, as the bare bands' conductivity masses, averaged over each edge's carriers at 300 K", "program": "The DFT code and BoltzTraP2 26.3.1", "known_error": "Our tests don't cover masses that fail their checks, or that are from a gap under 0.1 eV."}, "notes": ["Carrier masses, by BoltzTraP2 on the DFT code's bands in r²SCAN+rVV10 without spin–orbit coupling, whose gap is 0.08 eV. They are averaged over the carriers in all of a band edge's valleys at 300 K, with one relaxation time. The figures in these notes are only a guide, and aren't given as values.", "Values are capped at 50 mₑ. A heavier mass is only rough, and the interpolation's noise can make it far too light.", "r²SCAN+rVV10 puts europium's filled 4f states too high, so the holes here may be theirs where a real crystal's aren't.", "The remaining notes are on the crystal's structure and ground state.", "r²SCAN can make the volume of a compound of divalent Eu 5% too small.", "r²SCAN puts europium's filled 4f states too high, so the real gap may be much wider than r²SCAN's.", "r²SCAN+rVV10 can choose the wrong magnetic order, or give one to a crystal that really has none."], "caution": "Some of these results are doubtful; see the notes after them.", "values": {"electron_mass_mₑ": null, "hole_mass_mₑ": null}, "structure": {"cell": {"a": 6.465, "c": 4.835}, "sites": [["Eu", "1a", 0, 0, 0], ["Re", "2d", "1/3", "2/3", 0.3632], ["O", "2d", "1/3", "2/3", 0.7175], ["O", "6i", 0.1852, 0.8148, 0.2552]], "relaxed_in": "r²SCAN+rVV10", "starting_structure": "a calculated one from the Alexandria database"}, "ground_state": {"method": "r²SCAN+rVV10", "program": "dft", "energy_above_hull_meV_per_atom": 2, "magnetic_order": "ferromagnetic", "kind_of_order_is_decided_in_this_method": false}, "notes_on_the_results": {"notes": ["Electrons, whose edge lies at A: 0.78 mₑ in the ab plane and 2.00 along c, with a harmonic mean of 0.97. Their density-of-states mass, that of one band with both spins which would hold as many carriers as all their valleys do, is 0.96 mₑ. Two bands of one spin meet at the edge, to within 5 meV. The other spin's edge lies about 0.21 eV higher.", "Holes, whose edge lies at M: 17.9 mₑ in the ab plane and 120 along c, with a harmonic mean of 25.0. Their density-of-states mass, that of one band with both spins which would hold as many carriers as all their valleys do, is 18.9 mₑ. At the edge's own wavevector, the next band of its spin lies 0.05 eV lower. Among the states within 0.1 eV of the edge, that vertical distance falls to zero. The other spin's edge lies about 4.09 eV lower.", "With a gap under 0.1 eV the masses are unsure, since a slight error in the levels could close it, or change a light mass greatly.", "The remaining notes are on the crystal's structure and ground state.", "The crystal's relaxation moved far from the starting structure.", "The magnetic order is undecided, since the lowest states are too close to rank with confidence."]}, "run_times": {"this_property": ["r²SCAN+rVV10 single point with band energies, 5 runs (11 atoms, 576 k-points, spin-polarised): from 16 s (bands at 53 k-points) to 42 s (bands at 148 k-points) on 16 vCPUs (Intel Xeon), summing to 2.2 min.", "BoltzTraP2, band interpolation and Boltzmann transport (11 atoms, 11 bands, 204 irreducible k-points): 8 s on 4 vCPUs (AMD EPYC).", "Together these used 36 vCPU-minutes."]}}